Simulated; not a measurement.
{"formula": "LiW6CCl18", "space_group": "P1", "property": "orbital make-up of the electronic states", "method": {"name": "r²SCAN+U (U = 3 eV on W), with Löwdin's projections of the states", "program": "our DFT code", "known_error": "In our tests on eleven compounds of Cr to Ni, VASP's U, which acts on other orbitals than our DFT code's, gave the d states 1 to 9 points more of the valence edge, in one made the lowest empty state another band's, and moved the d states' centre up by up to 0.4 eV and the anion's p down by up to 0.6 in the five where those were compared, while another choice of orbitals often changes a share by 10 to 60% of itself."}, "notes": ["Our DFT code projects the states on free atoms' orbitals, made orthogonal by Löwdin's method, and our own script averages over energy, so counts and shares are approximate.", "A shell's centre is the mean energy of the middle 80% of its filled states, over all its element's atoms, and its marks are the means around their 10% and 90% points. Its count includes its share of the bonds, so a formally empty shell has one too.", "Energies are from the valence-band top, and states are counted down to −17 eV. A shell may have gaps between its marks, so its centre is a mean and needn't be a level. Weight in a distant band can pull a mark far out, and the centre too.", "The U lowers the filled states of the shell that it acts on and raises the empty ones, so these figures depend on its size.", "The shares of the highest filled and the lowest empty state are means over any states that are degenerate with them. Those within 0.3 eV can differ, since a flatter band nearby can outweigh that state.", "The rest of the states lies in shells that aren't named, such as most elements' outer s, or in no orbital, as between the atoms. Most metals' empty p shells aren't projected on, so their neighbours' counts and shares take in part of that weight.", "These states are calculated without spin–orbit coupling, which would split W 5d.", "The remaining notes are on the crystal's structure and ground state.", "A non-collinear magnetic order, of which none was calculated, may be lower.", "The gap in r²SCAN+U may be too narrow, but a U on Mo or W can also open a gap in a crystal that is really a metal.", "The magnetic orders were compared without spin–orbit coupling, which is strong on W, and can change which is lowest.", "r²SCAN+U can choose the wrong magnetic order, or give one to a crystal that really has none.", "With a U, an order of the d orbitals can distort a crystal far more than it really does."], "caution": "The crystal's structure or ground state is in some doubt; see the notes after the results.", "values": {"filled_shells": {"W 5d": {"electrons_per_atom": 4.5, "centre_eV": null, "lower_mark_eV": null, "upper_mark_eV": -0.4}, "C 2p": {"electrons_per_atom": 3.4, "centre_eV": -3.93, "lower_mark_eV": -6.2, "upper_mark_eV": -1.4}, "Cl 3p": {"electrons_per_atom": 5.3, "centre_eV": -3.05, "lower_mark_eV": -5.2, "upper_mark_eV": -1.0}}, "shares_within_0.3_eV_of_the_valence_band_top_percent": {"W 5d": 49, "Cl 3p": 46, "C 2p": 3, "the rest": 2}, "shares_within_0.3_eV_of_the_conduction_band_bottom_percent": {"W 5d": 68, "Cl 3p": 19, "C 2p": 10, "the rest": 3}, "shares_of_the_highest_filled_state_percent": {"W 5d": 51, "Cl 3p": 40, "C 2p": 7, "the rest": 2}, "shares_of_the_lowest_empty_state_percent": {"W 5d": 66, "Cl 3p": 19, "C 2p": 12, "the rest": 4}}, "structure": {"cell": {"a": 9.241, "b": 9.25, "c": 17.337, "alpha": 90.3, "beta": 90.19, "gamma": 119.74}, "sites": [["Li", "1a", 0, 0, 0], ["Li", "1a", 0.005, 0.9955, 0.5002], ["W", "1a", 0.1595, 0.4339, 0.8352], ["W", "1a", 0.1592, 0.4412, 0.6676], ["W", "1a", 0.2774, 0.8051, 0.8332], ["W", "1a", 0.2809, 0.8133, 0.6654], ["W", "1a", 0.4516, 0.2728, 0.3359], ["W", "1a", 0.4555, 0.2677, 0.168], ["W", "1a", 0.5286, 0.6804, 0.8344], ["W", "1a", 0.5324, 0.6963, 0.6669], ["W", "1a", 0.702, 0.1498, 0.3325], ["W", "1a", 0.7084, 0.1484, 0.1647], ["W", "1a", 0.8187, 0.523, 0.3351], ["W", "1a", 0.8298, 0.5177, 0.1676], ["C", "1a", 0.3322, 0.6473, 0.7506], ["C", "1a", 0.6682, 0.3222, 0.2506], ["Cl", "1a", 0.0086, 0.7631, 0.408], ["Cl", "1a", 0.0221, 0.7544, 0.0964], ["Cl", "1a", 0.0518, 0.7744, 0.7496], ["Cl", "1a", 0.0603, 0.5797, 0.2549], ["Cl", "1a", 0.0869, 0.5975, 0.5784], ["Cl", "1a", 0.0889, 0.596, 0.9221], ["Cl", "1a", 0.195, 0.2444, 0.7488], ["Cl", "1a", 0.2111, 0.2239, 0.41], ["Cl", "1a", 0.2139, 0.2192, 0.0943], ["Cl", "1a", 0.2275, 0.9965, 0.907], ["Cl", "1a", 0.2301, 0.0036, 0.5913], ["Cl", "1a", 0.2621, 0.0436, 0.2507], ["Cl", "1a", 0.3734, 0.4658, 0.5802], ["Cl", "1a", 0.3742, 0.4537, 0.9223], ["Cl", "1a", 0.3935, 0.4484, 0.2501], ["Cl", "1a", 0.4568, 0.0463, 0.7521], ["Cl", "1a", 0.4747, 0.0795, 0.4217], ["Cl", "1a", 0.4755, 0.0778, 0.0776], ["Cl", "1a", 0.5069, 0.872, 0.9212], ["Cl", "1a", 0.5115, 0.8848, 0.5786], ["Cl", "1a", 0.5289, 0.913, 0.2483], ["Cl", "1a", 0.5915, 0.5124, 0.7472], ["Cl", "1a", 0.6101, 0.5043, 0.4237], ["Cl", "1a", 0.6161, 0.4963, 0.0811], ["Cl", "1a", 0.7225, 0.914, 0.7542], ["Cl", "1a", 0.7503, 0.9583, 0.406], ["Cl", "1a", 0.7549, 0.9549, 0.0892], ["Cl", "1a", 0.767, 0.7251, 0.9072], ["Cl", "1a", 0.7723, 0.7473, 0.5949], ["Cl", "1a", 0.7901, 0.7129, 0.249], ["Cl", "1a", 0.8908, 0.3642, 0.4209], ["Cl", "1a", 0.9011, 0.3617, 0.0788], ["Cl", "1a", 0.9228, 0.3784, 0.7507], ["Cl", "1a", 0.9334, 0.1836, 0.251], ["Cl", "1a", 0.9661, 0.1953, 0.9092], ["Cl", "1a", 0.9658, 0.2019, 0.593]], "relaxed_in": "r²SCAN+U (U = 3 eV on W)", "starting_structure": "a calculated one from the Materials Project"}, "ground_state": {"method": "r²SCAN+U", "program": "our DFT code", "energy_above_hull_meV_per_atom": 180, "magnetic_order": "ferrimagnetic", "kind_of_order_is_decided_in_this_method": false}, "notes_on_the_results": {"notes": ["Part of W 5d lies far down, among the s bands, which pull its lower mark down to −8.4 eV, and can pull its centre too, which comes out at −3.39 eV, so neither is given as a value.", "The remaining notes are on the crystal's structure and ground state.", "The crystal's relaxation began in space group P6_3/m with 52 atoms in the primitive cell, and didn't keep that symmetry.", "The lowest calculated mixture of competing phases rests on the fitted energy of W, with which that metal's compounds are usually off by 0.1 eV for each of its atoms, and seldom by over 0.3. Alloys and other metal-rich compounds of W are left out in r²SCAN+U, and one of them might lower the mixture.", "The magnetic order is undecided, since the lowest states are too close to rank with confidence. Its opposed W moments are equal, as in an antiferromagnet, and it counts as ferrimagnetic only because no symmetry relates their sites.", "The electrons with a U may settle in several states, and this is the lowest that a search found in this cell.", "A U works against bonds between atoms of Mo or W, and favours moments in their place. In this crystal, atoms of Mo or W have moments, and their polyhedra share edges or faces. Not all such neighbours really bond. But if these do, their moments, their couplings and the gap may be false, and a form with shorter bonds may be more stable."]}, "run_times": {"this_property": ["Our DFT code, r²SCAN+U single point with density of states (52 atoms, 3×3×3 k-mesh, 196-point k-mesh for the density of states, spin-polarised): 35 min on 16 vCPUs (AMD EPYC)."]}}